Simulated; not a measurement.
{"formula": "Ca3Zn8", "space_group": "Immm", "property": "relaxed structure and formation energy", "method": {"name": "r²SCAN", "program": "dft", "known_error": "On alloys and other crystals with few anions or none in our tests, it missed measured formation enthalpies by 0.05 eV per atom and volumes by 1.5% on average. Its competing phases and elements may have used one too. Put on one zero, their energies agreed within 0.13 meV per atom in nine of ten, but about one magnetic run in fifty ended in another state."}, "notes": ["A learned potential took the relaxation's first steps, and DFT finished it. No distortion of lower symmetry was looked for, except any that an order of spins or orbitals brings, so the crystal may be unstable against one.", "The hull is built from a list of measured and predicted phases of these elements, in the same method. Most of those were relaxed by a learned potential and then loosely by DFT, which in a few left the potential's cell as it was.", "The states at the Fermi level are averaged over about 0.1 eV.", "A label such as Ca1 counts that element's sites, in the structure's order.", "The formation energy is relative to fcc Ca and hcp Zn.", "Our list of phases has no other structure of this formula, so none was compared."], "structure": {"cell": {"a": 3.945, "b": 4.295, "c": 26.316}, "sites": [["Ca", "2a", 0, 0, 0], ["Ca", "4j", 0.5, 0, 0.3515], ["Zn", "4i", 0, 0, 0.2528], ["Zn", "4i", 0, 0, 0.4515], ["Zn", "4j", 0.5, 0, 0.0974], ["Zn", "4j", 0.5, 0, 0.1927]], "relaxed_in": "r²SCAN", "before_relaxation": {"source": "a calculated one from the Alexandria database", "space_group": "Immm", "cell": {"a": 3.93, "b": 4.348, "c": 26.894}, "sites": [["Ca", "2a", 0, 0, 0], ["Ca", "4j", 0.5, 0, 0.352], ["Zn", "4i", 0, 0, 0.2534], ["Zn", "4i", 0, 0, 0.4515], ["Zn", "4j", 0.5, 0, 0.0968], ["Zn", "4j", 0.5, 0, 0.1914]]}}, "values": {"formation_energy_eV_per_atom": -0.268, "energy_above_hull_meV_per_atom": 30, "cohesive_energy_eV_per_atom": 1.91, "band_gap_eV": 0.0, "states_at_fermi_level_per_eV_per_atom": 0.51, "unenhanced_sommerfeld_coefficient_mJ_per_K2_per_mol_of_atoms": 1.2, "density_g_per_cm3": 4.79, "volume_Å3_per_atom": 20.27, "magnetic_order": "none", "dimensions_of_bonding": 3, "is_polar": false, "nearest_neighbours_Å": {"Zn–Zn": 2.5, "Ca–Zn": 3.14}, "neighbours": {"Ca1": "12 Zn (8 at 3.18 and 4 at 3.23 Å)", "Ca2": "14 Zn at 3.14 to 3.48 Å", "Zn1": "8 Zn (2 at 2.53, 2 at 2.58 and 4 at 2.92 Å) and 4 Ca (2 at 3.26 and 2 at 3.48 Å)", "Zn2": "3 Zn (2 at 2.50 and 1 at 2.55 Å) and 6 Ca (4 at 3.18 and 2 at 3.29 Å)", "Zn3": "3 Zn (2 at 2.50 and 1 at 2.51 Å) and 6 Ca (4 at 3.21 and 2 at 3.23 Å)", "Zn4": "5 Zn (1 at 2.51, 2 at 2.53 and 2 at 2.58 Å) and 4 Ca at 3.14 Å"}, "shortest_distances_of_other_pairs_Å": {"Ca–Ca": 3.94}, "lowest_mixture_of_other_formulas": [{"formula": "CaZn2", "space_group": "Imma", "share_of_atoms": 0.636, "formation_energy_eV_per_atom": -0.318, "structure_is_from": "the Materials Project"}, {"formula": "CaZn5", "space_group": "P6/mmm", "share_of_atoms": 0.364, "formation_energy_eV_per_atom": -0.263, "structure_is_from": "the Materials Project"}], "energy_above_that_mixture_meV_per_atom": 30}, "notes_on_the_results": {"notes": ["The relaxed crystal is itself among the listed phases, one from Alexandria.", "No lower state came from starting with parallel spins."]}, "run_times": {"relaxation_and_ground_state": ["The learned potential PET-MAD, first guess at the structure, which DFT may not use (11 atoms): 14 s on 4 vCPUs (AMD EPYC).", "r²SCAN single point, 5 runs (11 atoms): from 13 s (144 k-points, light settings) to 32 s (392 k-points) on 4 vCPUs (AMD EPYC), summing to 1.7 min.", "r²SCAN relaxation, 2 runs (11 atoms, 5 steps): 12 s (200 k-points) and 20 s (392 k-points) on 16 vCPUs (AMD EPYC).", "r²SCAN single point with band energies (11 atoms, 200 k-points, bands at 174 k-points): 23 s on 16 vCPUs (AMD EPYC).", "Together these used 22 vCPU-minutes."]}}